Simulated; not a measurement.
{"material": "amorphous SiO₂/largely crystalline HfO₂ with an oxide layer of 50% Mg and 50% Zr", "family": "dipole layers between amorphous silica and largely crystalline hafnia", "design": {"dopant": "Zr", "codopant": "Mg", "share": 50}, "added_cations_1e14_per_cm2": {"Mg": 3.63, "Zr": 3.63}, "method": "Learned potentials made this structure. NEP89 quenched the two films, and PET-MAD relaxed them, and then, with every mass set to 25 u, melted the middle of the stack at 5000 K, held it at 3200 K for 4.5 ps, cooled it to 1400 K in 9 ps and then to 100 K, and relaxed it. r²SCAN at 500 eV (PAW, Γ point, dipole correction) then relaxed it for up to 12 steps, towards 0.12 eV/Å. Atoms tagged 0 stayed where the potentials put them, and those tagged 2 moved as one body. The undoped stacks' and crystalline oxides' values were calculated beforehand in the DFT code, with the same PAW files. A threshold shift is the vacuum step of a blank, which is the same stack with a layer of HfO₂, less this stack's.", "check_against_measurements": "This method missed its check: for six elements, differences between mean shifts were 0.32 V off, where 0.25 was allowed and predicting no change gives 0.44. That supports a large change's direction, and not its size. The other quantities are unchecked. No measured shift was compared for Zr.", "limits": "There is no silicon channel, gate metal or fixed charge, and the layer was put at the interface by hand. The potentials have no explicit long-range electrostatics. PET-MAD's energies favour large dipoles more than r²SCAN's do, so it probably exaggerates differences between layers. The slab's free faces can set its gap. The melt's height is fixed by an assumed volume for each oxide, which the added thickness mostly repeats.", "note": "This is one small glass. Its step scatters from glass to glass by 0.6 to 1.2 V, depending on the layer, so only the mean of many is a prediction. A state's shares are as the DFT code divides it among the atoms, and another division would give other shares.", "zero_of_the_shifts": "The blank only adds HfO₂ to HfO₂, which should shift nothing, yet its vacuum step lies 0.26 ± 0.05 V from that of the stack with no layer, for an unknown cause. So the zero of these shifts is unsure by about that much, and those from the blank were mostly more negative than the measured ones. This layer's mean shift is negative from the blank and positive from the stack with no layer, so the calculation doesn't show which way it moves a threshold.", "threshold_shift_of_all_cells_V": {"mean": -0.186, "standard_error": 0.068, "cells": 127, "mean_from_the_stack_with_no_layer": 0.075}, "r2SCAN": {"vacuum_step_hafnia_less_silica_eV": -1.31, "slab_gap_eV": 4.294, "highest_filled_state_shares": {"Si": 0.0, "O": 0.95, "Hf": 0.05, "Zr": 0.0, "Mg": 0.0}, "lowest_empty_state_shares": {"Si": 0.01, "O": 0.41, "Hf": 0.11, "Zr": 0.43, "Mg": 0.03}, "threshold_shift_V": -0.306, "largest_force_left_eV_per_angstrom": 0.09, "dopants": {"Mg": {"effective_coordination_number": 3.83, "oxygen_bond_angstrom": 1.998, "share_of_its_oxygens_on_Si": 0.64, "share_of_its_oxygens_on_Hf": 0.43}, "Zr": {"effective_coordination_number": 5.74, "oxygen_bond_angstrom": 2.117, "share_of_its_oxygens_on_Si": 0.25, "share_of_its_oxygens_on_Hf": 0.83}}, "Si_O_Si_bridges": 41, "oxygens_on_one_Si": 14, "O_O_bonds": 0}, "structure_from_the_learned_potentials": {"cell_angstrom": [10.5, 10.5, 29.0], "elements": "Si O Si O O O O O O Si O O O O Si Si O Si O Si O O O O Si O Si Si O O Si O O Si Si Si O O O Si O Si O O O Si Si Si Si O O O O O O O O O O O Si Si O O Si O O Si O O O O Hf O O O O O O O O O O O Hf Hf Hf O Hf O O O O O Hf Hf O O Hf O Hf O O O Hf O O O O Hf Hf O O Hf O O O O Hf Hf O O Hf Hf O O Hf O O Hf O O O Hf Hf O O O Hf O Hf O Hf O O O O O Zr O Mg O Mg O Mg Zr O O Zr Zr Mg O O O", "tags": "11101010110010101110000110000110000010011010110111100110111000100001110011112122211211121222111221212222121122212221211121121112211112211221222211111111111111111111", "positions_angstrom": [[6.202, 10.057, 11.179], [0.204, 0.631, 10.624], [2.732, 9.384, 13.696], [9.895, 1.526, 6.409], [3.224, 2.232, 12.679], [2.95, 8.216, 5.687], [1.116, 7.213, 12.125], [3.954, 6.67, 9.112], [9.645, 9.92, 12.851], [1.927, 8.983, 15.978], [7.539, 0.433, 5.641], [5.524, 9.154, 5.612], [1.712, 9.924, 12.574], [8.316, 4.594, 8.053], [0.357, 0.29, 12.239], [4.426, 3.384, 8.935], [3.468, 5.627, 13.715], [7.133, 4.921, 9.086], [1.718, 2.659, 10.668], [0.412, 2.685, 6.952], [1.203, 8.597, 7.598], [1.874, 0.763, 8.577], [1.94, 2.366, 6.536], [6.951, 6.536, 9.428], [7.211, 6.223, 11.039], [10.326, 4.081, 6.387], [7.068, 9.426, 6.082], [8.041, 10.284, 8.682], [0.317, 2.795, 8.581], [5.249, 8.914, 10.417], [1.723, 2.796, 12.286], [9.375, 7.399, 7.633], [2.1, 6.208, 7.181], [9.219, 7.242, 6.015], [4.06, 9.236, 6.342], [2.875, 1.327, 7.387], [2.493, 10.337, 15.136], [3.12, 4.274, 8.607], [8.546, 5.795, 5.69], [8.947, 2.42, 16.13], [6.795, 9.575, 12.615], [1.636, 7.568, 6.409], [7.819, 8.913, 15.74], [5.764, 4.244, 8.582], [7.497, 4.61, 10.675], [4.685, 2.321, 11.913], [8.265, 1.59, 6.518], [4.103, 8.28, 9.402], [1.433, 7.492, 10.575], [4.488, 3.119, 10.52], [7.493, 10.266, 10.192], [0.289, 7.352, 5.482], [3.415, 0.221, 6.343], [8.229, 7.064, 11.872], [2.676, 8.497, 10.206], [9.588, 9.929, 8.346], [7.506, 3.431, 19.688], [5.351, 0.912, 11.469], [2.168, 8.04, 14.651], [7.849, 1.303, 8.096], [10.303, 8.498, 8.396], [2.657, 5.803, 8.656], [1.556, 6.07, 9.796], [7.112, 9.356, 7.714], [8.732, 4.411, 6.509], [4.313, 8.902, 7.893], [8.168, 8.371, 5.481], [0.977, 1.687, 9.611], [4.15, 9.055, 13.193], [0.056, 8.163, 9.972], [4.19, 2.051, 8.032], [7.878, 3.098, 6.016], [6.269, 7.623, 16.302], [2.691, 3.196, 17.443], [0.839, 5.774, 19.88], [0.069, 2.614, 16.326], [0.764, 4.217, 23.518], [2.413, 0.562, 17.779], [4.265, 4.218, 23.518], [0.765, 9.466, 23.519], [9.517, 1.808, 21.509], [4.168, 3.16, 19.666], [8.224, 3.842, 15.761], [7.765, 9.465, 23.518], [9.49, 7.61, 16.117], [4.158, 4.504, 18.208], [5.891, 7.173, 19.446], [4.266, 9.466, 23.518], [2.446, 7.123, 19.357], [6.016, 9.783, 21.699], [6.014, 1.81, 21.509], [9.516, 9.783, 21.698], [4.762, 8.893, 16.308], [9.196, 8.681, 18.224], [1.454, 5.903, 13.881], [2.515, 8.316, 23.089], [4.262, 7.026, 23.456], [2.591, 5.766, 17.879], [9.516, 3.066, 23.091], [9.439, 4.538, 18.401], [4.266, 5.651, 21.988], [7.768, 4.216, 23.519], [7.768, 7.024, 23.459], [4.267, 1.776, 23.466], [9.677, 6.834, 19.28], [2.515, 4.535, 21.7], [6.505, 8.693, 18.269], [0.353, 9.291, 16.253], [9.516, 4.53, 21.696], [6.016, 3.066, 23.092], [9.516, 8.315, 23.09], [5.928, 0.684, 17.742], [0.766, 7.024, 23.463], [4.267, 0.404, 21.993], [2.51, 7.062, 21.505], [4.262, 5.85, 19.865], [0.766, 1.775, 23.464], [2.394, 8.581, 17.49], [7.564, 4.514, 17.584], [0.61, 9.788, 18.426], [2.517, 1.813, 21.511], [5.554, 3.231, 12.938], [9.3, 2.452, 19.405], [2.516, 3.068, 23.093], [1.048, 0.497, 19.957], [0.12, 6.611, 17.447], [2.474, 1.939, 19.37], [6.017, 4.533, 21.701], [6.016, 7.059, 21.507], [5.995, 2.066, 19.334], [7.726, 6.261, 19.73], [0.772, 3.022, 19.198], [5.786, 3.467, 17.662], [7.767, 0.401, 21.991], [0.765, 5.653, 21.989], [9.726, 0.693, 18.224], [5.641, 6.079, 17.686], [7.766, 1.774, 23.461], [0.767, 0.403, 21.992], [0.78, 8.258, 19.672], [7.768, 5.65, 21.989], [9.519, 7.058, 21.507], [6.016, 8.316, 23.089], [2.517, 9.787, 21.701], [7.669, 0.725, 19.749], [1.322, 4.254, 12.781], [8.178, 2.321, 17.62], [10.119, 7.033, 14.35], [7.883, 10.402, 17.727], [6.019, 6.693, 14.552], [9.767, 7.897, 12.553], [5.77, 6.296, 11.89], [1.839, 1.723, 16.234], [1.214, 4.994, 15.573], [8.085, 10.215, 14.066], [0.878, 4.553, 17.479], [4.139, 8.36, 19.414], [4.284, 0.633, 19.793], [4.344, 9.848, 18.034], [5.256, 5.149, 13.444], [5.709, 8.02, 13.019], [0.633, 1.744, 12.94], [7.988, 6.423, 16.776], [8.471, 0.998, 15.512]]}, "structure_after_r2SCAN": {"cell_angstrom": [10.5, 10.5, 29.0], "elements": "Si O Si O O O O O O Si O O O O Si Si O Si O Si O O O O Si O Si Si O O Si O O Si Si Si O O O Si O Si O O O Si Si Si Si O O O O O O O O O O O Si Si O O Si O O Si O O O O Hf O O O O O O O O O O O Hf Hf Hf O Hf O O O O O Hf Hf O O Hf O Hf O O O Hf O O O O Hf Hf O O Hf O O O O Hf Hf O O Hf Hf O O Hf O O Hf O O O Hf Hf O O O Hf O Hf O Hf O O O O O Zr O Mg O Mg O Mg Zr O O Zr Zr Mg O O O", "tags": "11101010110010101110000110000110000010011010110111100110111000100001110011112122211211121222111221212222121122212221211121121112211112211221222211111111111111111111", "positions_angstrom": [[6.171, 10.049, 11.131], [0.112, 0.661, 10.57], [2.698, 9.308, 13.497], [9.895, 1.526, 6.409], [3.232, 2.233, 12.678], [2.95, 8.216, 5.687], [1.122, 7.2, 12.063], [3.954, 6.67, 9.112], [9.631, 9.877, 12.762], [1.904, 8.916, 15.77], [7.539, 0.433, 5.641], [5.524, 9.154, 5.612], [1.682, 9.882, 12.387], [8.316, 4.594, 8.053], [0.325, 0.268, 12.159], [4.426, 3.384, 8.935], [3.456, 5.516, 13.599], [7.13, 4.928, 9.061], [1.783, 2.562, 10.632], [0.412, 2.685, 6.952], [1.203, 8.597, 7.598], [1.874, 0.763, 8.577], [1.94, 2.366, 6.536], [6.931, 6.548, 9.342], [7.147, 6.258, 10.958], [10.326, 4.081, 6.387], [7.068, 9.426, 6.082], [8.041, 10.284, 8.682], [0.317, 2.795, 8.581], [5.265, 8.876, 10.375], [1.728, 2.741, 12.235], [9.375, 7.399, 7.633], [2.1, 6.208, 7.181], [9.219, 7.242, 6.015], [4.06, 9.236, 6.342], [2.875, 1.327, 7.387], [2.47, 10.262, 14.92], [3.12, 4.274, 8.607], [8.546, 5.795, 5.69], [8.916, 2.362, 15.912], [6.73, 9.579, 12.572], [1.636, 7.568, 6.409], [7.798, 8.853, 15.555], [5.764, 4.244, 8.582], [7.505, 4.655, 10.649], [4.68, 2.288, 11.883], [8.265, 1.59, 6.518], [4.101, 8.273, 9.382], [1.436, 7.5, 10.527], [4.494, 3.148, 10.526], [7.483, 10.274, 10.183], [0.289, 7.352, 5.482], [3.415, 0.221, 6.343], [8.089, 7.163, 11.815], [2.665, 8.504, 10.153], [9.588, 9.929, 8.346], [7.48, 3.328, 19.46], [5.278, 0.88, 11.371], [2.146, 7.964, 14.456], [7.849, 1.303, 8.096], [10.303, 8.498, 8.396], [2.657, 5.803, 8.656], [1.531, 6.073, 9.761], [7.112, 9.356, 7.714], [8.732, 4.411, 6.509], [4.313, 8.902, 7.893], [8.168, 8.371, 5.481], [0.958, 1.67, 9.586], [4.099, 8.962, 12.971], [0.039, 8.165, 9.97], [4.19, 2.051, 8.032], [7.878, 3.098, 6.016], [6.249, 7.543, 16.096], [2.662, 3.091, 17.198], [0.815, 5.654, 19.598], [0.033, 2.532, 16.125], [0.732, 4.077, 23.242], [2.375, 0.462, 17.51], [4.234, 4.077, 23.243], [0.734, 9.326, 23.243], [9.486, 1.668, 21.233], [4.138, 3.044, 19.413], [8.201, 3.787, 15.549], [7.734, 9.325, 23.242], [9.46, 7.534, 15.91], [4.125, 4.389, 17.952], [5.844, 7.063, 19.189], [4.235, 9.326, 23.243], [2.408, 7.024, 19.09], [5.985, 9.643, 21.423], [5.982, 1.67, 21.234], [9.485, 9.642, 21.422], [4.732, 8.798, 16.052], [9.164, 8.583, 18.002], [1.439, 5.832, 13.731], [2.483, 8.175, 22.814], [4.231, 6.885, 23.18], [2.576, 5.669, 17.624], [9.485, 2.926, 22.816], [9.415, 4.456, 18.174], [4.234, 5.51, 21.713], [7.736, 4.076, 23.244], [7.736, 6.884, 23.183], [4.236, 1.636, 23.19], [9.638, 6.725, 19.02], [2.484, 4.395, 21.424], [6.453, 8.606, 18.041], [0.328, 9.214, 16.024], [9.485, 4.39, 21.42], [5.984, 2.925, 22.816], [9.485, 8.175, 22.814], [5.902, 0.597, 17.475], [0.734, 6.884, 23.187], [4.236, 0.264, 21.717], [2.478, 6.921, 21.229], [4.238, 5.727, 19.6], [0.735, 1.635, 23.189], [2.367, 8.483, 17.268], [7.537, 4.442, 17.383], [0.554, 9.679, 18.19], [2.486, 1.673, 21.235], [5.611, 3.137, 12.897], [9.281, 2.35, 19.166], [2.484, 2.927, 22.818], [1.025, 0.385, 19.692], [0.107, 6.531, 17.207], [2.448, 1.821, 19.1], [5.986, 4.393, 21.425], [5.985, 6.919, 21.231], [5.973, 1.965, 19.079], [7.678, 6.134, 19.447], [0.752, 2.915, 18.969], [5.768, 3.38, 17.427], [7.736, 0.26, 21.716], [0.734, 5.512, 21.713], [9.683, 0.597, 17.983], [5.591, 5.992, 17.416], [7.734, 1.634, 23.185], [0.736, 0.263, 21.716], [0.747, 8.146, 19.431], [7.736, 5.51, 21.714], [9.488, 6.918, 21.231], [5.984, 8.176, 22.813], [2.485, 9.647, 21.426], [7.626, 0.609, 19.492], [1.278, 4.211, 12.619], [8.145, 2.256, 17.4], [10.082, 6.93, 14.167], [7.847, 10.32, 17.471], [6.019, 6.615, 14.359], [9.739, 7.866, 12.411], [5.673, 6.262, 11.731], [1.81, 1.646, 15.971], [1.178, 4.885, 15.382], [8.049, 10.164, 13.923], [0.855, 4.461, 17.281], [4.107, 8.244, 19.16], [4.254, 0.514, 19.523], [4.333, 9.738, 17.786], [5.245, 5.074, 13.286], [5.684, 7.968, 12.864], [0.65, 1.688, 12.908], [7.97, 6.353, 16.582], [8.422, 0.938, 15.324]]}, "run_times": ["melt and quench of 2 cells with the learned potential PET-MAD, 64 runs (164 atoms): 2,145 to 4,724 s each on 4 vCPUs (AMD EPYC, Intel Xeon).", "r²SCAN relaxation, 127 runs (164 atoms): 98 to 1,416 s each on 16 vCPUs (AMD EPYC, Intel Xeon).", "HSE06 single point, 4 runs (164 atoms): 370 to 740 s each on 16 vCPUs (AMD EPYC, Intel Xeon)."]}